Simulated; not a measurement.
{"material": "amorphous Si₇₅C₁₇O₈ at 2.451 g/cm³", "nominal_atomic_percent": {"C": 17.0, "O": 8.0, "Si": 75.0}, "how_its_cells_were_made": "Learned potentials (NEPs) cooled 6 melts of about 100 atoms (starting temperature 3200 to 3700 K) at 6.9 to 31 K/ps, at the stated density. Of several coolings of each, the amorphous one of lowest energy was annealed by the learned potential PET-MAD. The amorphous ones were 6 from the NEP fitted to PBEsol. VASP, in r²SCAN+rVV10 without spin, then relaxed each glass's atoms at 0 K. Springs hindered gas molecules from forming while it was hot, and O from bonding to C or H. The density is an input. So fast a quench leaves far more dangling bonds than a real film has, and the composition may really crystallise or unmix.", "cell": "Number 5 of 6. One cell's values scatter about the glass's.", "atoms_in_the_cell": {"C": 17, "O": 8, "Si": 75}, "structure": {"method": "A learned potential's quench, last relaxed in r²SCAN+rVV10 by our DFT code.", "cubic_cell_side_angstrom": 11.822, "positions_angstrom": {"C": [[5.26, 9.33, 5.54], [5.23, 7.32, 7.87], [9.8, 6.09, 7.05], [7.3, 3.57, 5.02], [2.16, 8.62, 5.82], [4.55, 4.76, 5.85], [9.46, 4.7, 4.11], [8.62, 3.7, 0.43], [6.89, 5.9, 10.61], [9.45, 4.39, 9.6], [4.38, 4.85, 8.84], [7.89, 8.67, 7.61], [7.0, 4.75, 7.75], [7.24, 6.69, 5.34], [9.53, 7.53, 10.0], [6.49, 3.01, 10.16], [9.82, 3.14, 6.89]], "O": [[9.96, 7.46, 4.55], [3.35, 9.41, 3.36], [5.06, 2.42, 7.52], [10.62, 8.71, 7.61], [4.53, 4.98, 3.0], [4.07, 7.1, 4.39], [9.62, 1.81, 4.5], [2.15, 5.3, 4.31]], "Si": [[8.96, 4.59, 7.83], [4.69, 8.72, 9.12], [11.78, 3.3, 6.71], [3.35, 2.35, 11.29], [11.54, 0.04, 7.18], [6.9, 0.22, 6.27], [6.55, 9.34, 10.46], [11.35, 7.79, 3.71], [9.79, 10.51, 0.64], [6.02, 5.96, 8.92], [8.07, 0.46, 0.34], [6.48, 9.68, 4.11], [3.78, 5.51, 4.36], [6.49, 5.0, 5.94], [10.87, 4.45, 2.86], [5.7, 3.55, 8.53], [10.92, 0.08, 2.2], [0.95, 2.54, 8.93], [0.62, 11.2, 3.77], [7.17, 1.0, 2.77], [0.53, 9.89, 10.18], [11.53, 2.31, 1.78], [3.39, 5.99, 11.7], [3.49, 0.78, 2.75], [1.87, 7.27, 7.01], [4.76, 11.05, 6.34], [9.18, 0.4, 3.73], [7.69, 4.36, 3.37], [3.65, 8.64, 4.8], [7.88, 4.21, 10.59], [8.47, 7.12, 1.55], [10.53, 2.8, 9.82], [1.66, 5.24, 1.16], [6.36, 2.0, 4.84], [4.48, 0.36, 10.37], [0.83, 1.16, 5.45], [2.44, 10.5, 2.48], [5.53, 11.27, 2.47], [0.56, 7.4, 0.77], [6.46, 8.08, 6.62], [6.74, 1.17, 10.18], [10.02, 9.43, 10.25], [7.88, 7.44, 11.05], [5.48, 3.19, 11.81], [1.45, 7.88, 9.26], [7.9, 0.4, 8.32], [8.11, 10.0, 8.88], [5.62, 5.51, 0.14], [3.71, 10.87, 8.5], [9.7, 5.2, 0.92], [4.47, 2.8, 5.98], [0.94, 5.83, 3.28], [10.4, 8.4, 1.61], [9.88, 1.57, 7.95], [5.93, 5.71, 2.43], [9.12, 3.2, 5.2], [1.84, 9.38, 0.36], [0.66, 5.67, 9.44], [8.5, 10.55, 5.25], [9.36, 7.67, 8.02], [5.75, 10.96, 0.13], [3.21, 0.94, 5.22], [3.19, 8.07, 10.77], [7.28, 2.96, 1.51], [2.88, 4.39, 9.91], [0.62, 9.29, 5.1], [11.76, 5.7, 7.13], [1.37, 11.7, 8.84], [10.6, 9.84, 6.4], [2.07, 2.66, 1.45], [9.14, 6.26, 5.28], [6.93, 7.41, 3.52], [9.8, 2.23, 0.12], [10.37, 5.83, 10.49], [3.93, 5.91, 7.34]]}}, "density": {"method": "It's an input.", "g_per_cm3": 2.45}, "pressure": {"method": "The static pressure at that density, in r²SCAN+rVV10 by our DFT code.", "known_error": "It was within 1.5 GPa of VASP's in 19 films. It depends on the quench, and isn't a prediction of a deposited film's stress.", "gpa": -3.0}, "thermal_conductivity": {"method": "Calculated by the harmonic theory of Allen and Feldman, in r²SCAN+rVV10 without spin, by our plane-wave PAW DFT code. That relaxed the cell's atoms again at its volume, to 0.003 eV/Å, and found its force constants by perturbation theory, at 500 eV and the k-point (¼, ¼, ¼). They were interpolated to 4×4×4 wavevectors. The long-ranged forces of the Born charges are left out in this cell, where the filled and empty levels at that k-point, which may be a defect's, lie within 0.5 eV, and the levels there are smeared by 0.05 eV. A mode's diffusivity sums its couplings to the others by the heat flux, and we gave that sum's delta function a Gaussian's standard deviation of 1.2 meV, which is four spacings of the lower half of the modes. The modes have Bose–Einstein statistics, and the structure is frozen at every temperature. Anharmonicity, the long free paths of sound waves, any electrons' heat and a film's interfaces are left out.", "known_error": "It failed its check, and can read far too low. For 17 films of silicon nitride, silicon and carbon at room temperature, it gave a median 0.7 of the measured value, and 0.4 to 1.0 for eight in ten. It told them apart no better than one constant does. Hydrogenated silicon came out at a third of the measured value, and a bulk diamond-like carbon at under a tenth. Three carbon films read 0.8 to 1.5 at room temperature, and 0.4 to 0.9 at 100 K.", "cautions": ["Some of these results are doubtful; see the notes after them."], "at_300_k_w_per_m_k": 0.703, "along_x_y_and_z_at_300_k_w_per_m_k": [0.697, 0.699, 0.714], "by_temperature_w_per_m_k": {"100 K": 0.396, "150 K": 0.538, "200 K": 0.622, "250 K": 0.672, "300 K": 0.703, "400 K": 0.739, "500 K": 0.757, "600 K": 0.767}, "notes_on_the_results": {"cautions": ["In this cell, halving or doubling the Gaussian changes the value at 100 K by 12%."]}}, "run_times": ["r²SCAN+rVV10 relaxation, perturbation theory and Allen–Feldman sums in our DFT code (100 atoms): 644 s on 16 vCPUs (AMD EPYC)."]}